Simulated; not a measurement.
{"formula": "Nb2O5", "space_group": "I4/mmm", "property": "point defect", "of": {"defect": "O vacancy", "site": ["O", "16l", 0.0693, 0.2099, 0]}, "method": {"name": "HSE06 supercell at one k-point, with the atoms held where r²SCAN left them after a search in PBEsol, and corrected for its size", "program": "VASP 6.6.1, with our DFT code for the band gap and the permittivities, and pydefect 0.10.1 for the correction", "known_error": "Seven anion vacancies' levels were 0.5 eV from measured ones on average."}, "notes": ["A shallow level's depth isn't the hybrid's own, since the model takes its mass and permittivity from the study in r²SCAN. In such a compound of Nb, HSE06's gap may be too wide as well as too narrow, and the levels' depths err with it.", "The remaining notes are on the crystal's structure and ground state.", "A real form can lie above another if it is made at high pressure or temperature. DFT can also misrank two forms, as r²SCAN puts rutile above anatase, and hcp Co above bcc.", "The gap in r²SCAN is typically 20 to 30% too narrow, by our tests."], "caution": "Some of these results are doubtful; see the notes after them.", "structure": {"cell": {"a": 20.457, "c": 3.802}, "sites": [["Nb", "8i", 0.1313, 0, 0], ["Nb", "8i", 0.4003, 0, 0], ["Nb", "16l", 0.1351, 0.2662, 0], ["O", "8h", 0.0698, 0.0698, 0], ["O", "8h", 0.2061, 0.2061, 0], ["O", "8j", 0.0665, 0.5, 0], ["O", "8j", 0.3554, 0.5, 0], ["O", "16l", 0.0693, 0.2099, 0], ["O", "16l", 0.0687, 0.3475, 0], ["O", "16l", 0.2104, 0.3513, 0]], "relaxed_in": "r²SCAN", "starting_structure": "a calculated one from the Materials Project"}, "values": {"host_band_gap_eV": 2.85, "stable_charges": [2, 1, 0], "further_charges_may_be_stable": true, "transition_levels": [{"charges": "+2/+1", "above_valence_band_eV": 2.85, "below_conduction_band_eV": 0.0, "kind": "shallow donor"}, {"charges": "+1/0", "above_valence_band_eV": 2.85, "below_conduction_band_eV": 0.0, "kind": "shallow donor"}]}, "ground_state": {"method": "r²SCAN", "program": "our DFT code", "energy_above_hull_meV_per_atom": 16, "magnetic_order": "none"}, "notes_on_the_results": {"notes": ["By its imaginary polar vibration the perfect crystal would distort at 0 K, and these numbers are for the undistorted form.", "Charges from +2 to 0 were calculated, in a supercell of 168 atoms whose images lie 11.4 Å apart. There, at one mean-value k-point, away from Γ, VASP relaxed eight defect structures with PBEsol, and then, with r²SCAN, the best at each charge that the defect held. A relaxation stops, often at its first step in the second functional, once it is predicted to gain under 4 meV more in the first or 8 meV in the second, and that gain is counted. One that runs out of steps may have up to 50 meV left. The size correction (after Kumagai and Oba) uses a static permittivity taken as 23 to over 200 by axis. In our DFT code's perturbation theory with r²SCAN a polar vibration is imaginary, at 86i cm⁻¹, so the crystal has no static permittivity of its own, and that vibration is taken as real and very soft. Of three sites it is on the one that is lowest at a charge of +2, by 2.10 and 4.71 eV in PBEsol. Its other charges were started only there, and on another site its levels may differ. Of the seven sites that O has, only three were calculated.", "VASP then ran HSE06 on two of the defect's structures and on the perfect cell, with the atoms held. Those are the states that were stable in r²SCAN or might become so, and the hybrid hasn't tested any other charge. The valence-band top is the perfect cell's highest level, moved by r²SCAN's step from its k-point to the true top, and the gap of 2.8 eV is HSE06's by our DFT code.", "As the Fermi level rises through the gap, the defect's charge goes from +2 to +1, then 0. (+2/+1) is shallow: no deeper state of its electron was found, and a hydrogen-like model with a calculated band mass of 0.53 free-electron masses binds it by under 0.01 eV. (+1/0) is shallow: no deeper state of its electron was found, and a hydrogen-like model with a calculated band mass of 0.53 free-electron masses binds it by under 0.01 eV. No negative state was found to be stable in the gap.", "Counting from the valence-band top, the study from r²SCAN's energies, in the same gap, has (+2/+1) shallow, under 0.01 eV from the conduction-band bottom by a hydrogen-like model; (+1/0) shallow, under 0.01 eV from the conduction-band bottom by a hydrogen-like model.", "At a charge of +2, its 2 nearest Nb (at first 1.77 to 2.14 Å away) move by 0.1 to 0.3 Å outwards.", "In HSE06 some of the charge is in a band at a charge of +1, so that state is left out.", "No run was made at a negative charge, since the search stops where PBEsol shows no level of the defect's own for more electrons, so such a state isn't ruled out.", "These further numbers aren't settled. A state at a charge of +1 isn't counted, since some of the charge is in a band. If it is counted, then by HSE06's own states, at +2 and +1, (+2/+1) lies 0.22 eV inside the conduction band. The energy of so spread an electron depends on the cell. At its one k-point, the perfect crystal's lowest empty level lies 0.20 eV above the conduction-band bottom, and the electron gains up to 0.05 eV by exchange with itself.", "The remaining notes are on the crystal's structure and ground state.", "The crystal lies 16 meV per atom above another structure of this formula, a measured one (COD 1528678) in space group C2/c."]}, "run_times": {"this_property": ["Our DFT code, r²SCAN single point (56 atoms, 12 k-points): 36 s on 4 vCPUs (AMD EPYC).", "Our DFT code, HSE06 single point with band energies (56 atoms, 10 k-points, bands at 1 k-point): 2.5 min on 32 vCPUs (AMD EPYC).", "Our DFT code, r²SCAN single point with band energies (56 atoms, 40 k-points, bands at 4 k-points): 18 s on 16 vCPUs (AMD EPYC).", "Our DFT code, r²SCAN DFPT Γ-point phonons, permittivity and Born charges with their ground state (56 atoms, 20 k-points, further k-points of its own for the field's response): 8.0 min on 16 vCPUs (AMD EPYC).", "pydefect, finite-size charge corrections, 11 runs: 4 to 30 s each on 4 vCPUs (AMD EPYC), summing to 1.7 min.", "Its runs, timed or not, include those on the perfect crystal, and the semilocal search for the defect's structures."]}}